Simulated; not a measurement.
{"formula": "Ba2UO5", "space_group": "C2/c", "property": "spin–orbit splittings at the band edges", "method": {"name": "r²SCAN with spin–orbit coupling", "program": "dft", "known_error": "In our tests on 11 semiconductors with no atom heavier than tellurium, r²SCAN's split-off energies were typically 5% under the measured ones (in Carrier and Wei, arXiv:cond-mat/0403409), while its gaps are usually too narrow, and its spin splittings have had only one test against measurement (Sakano et al., arXiv:1205.3005)."}, "notes": ["The bands, and so the gap, were made self-consistent with spin–orbit coupling, with no atom moved.", "The crystal has an inversion, which with time reversal keeps every level twofold, so no band's spins are split.", "Coordinates of k are in the reciprocal axes of the conventional cell.", "The remaining notes are on the crystal's structure and ground state.", "Where empty 5f levels set the gap, that in r²SCAN can be far narrower than a hybrid functional's, and we haven't tested it against measurement.", "With spin–orbit coupling a gap in r²SCAN is usually too narrow, so it needn't be nearer the real one than the gap without."], "values": {"r²SCAN_gap_without_the_coupling_eV": 2.43, "r²SCAN_gap_with_the_coupling_eV": 2.12, "valence_top_at": "near k = (0, 0.44, 0)", "conduction_bottom_at": "zone-boundary point k = (0.5, 0.5, 0)", "valence_spin_splitting_meV": 0, "valence_spin_splitting_coefficient_α_eV_Å": 0, "conduction_spin_splitting_meV": 0, "conduction_spin_splitting_coefficient_α_eV_Å": 0}, "structure": {"cell": {"a": 12.265, "b": 5.998, "c": 8.452, "beta": 109.87}, "sites": [["Ba", "8f", 0.1676, 0.4662, 0.3322], ["U", "4a", 0, 0, 0], ["O", "4e", 0, 0.1138, 0.25], ["O", "8f", 0.1283, 0.2212, 0.0338], ["O", "8f", 0.1298, 0.2352, 0.5932]], "relaxed_in": "r²SCAN", "starting_structure": "a calculated one from the Alexandria database"}, "ground_state": {"method": "r²SCAN", "program": "dft", "energy_above_hull_meV_per_atom": 0, "magnetic_order": "none"}, "notes_on_the_results": {"notes": ["Without the coupling, neither edge is a threefold level that lies clear of the other bands, so no split-off energy is given."]}, "run_times": {"this_property": ["r²SCAN+SOC single point with band energies (16 atoms, 36 k-points, with a search for the band edges over many further k-points): 22 s on 16 vCPUs (Intel Xeon)."]}}